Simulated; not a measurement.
{"formula": "UFeGeN", "space_group": "P4/nmm", "property": "plasma frequency and Fermi velocity", "method": {"name": "r²SCAN", "program": "The DFT code and BoltzTraP2 26.3.1", "known_error": "In our tests on 28 metals, its plasma frequencies missed the measured ones by 13% in the median and were mostly too high, most of all in the magnets Fe and FeSn, at 1.7 and 2.6 times the measured."}, "notes": ["BoltzTraP2 interpolated the bands from 165 irreducible k-points. The sums over the Fermi surface are at 300 K, without spin–orbit coupling. The plasma frequency is Drude's, unscreened. All electrons are taken to have one mean free path λ, which isn't calculated. Correlations that make electrons heavier are left out.", "In reality an actinide's 5f bands are much changed by spin–orbit coupling and by correlation, which are left out, so these figures are only a rough guide wherever those bands reach the Fermi level.", "These are the figures of the magnetic order that is given, and can change much with that order.", "The remaining notes are on the crystal's structure and ground state.", "A partly filled 5f shell has several states in r²SCAN, and a calculation can end in one that is up to 0.1 eV per atom above the lowest, with another gap and another ranking of the magnetic orders. In our tests, r²SCAN's volumes for metals with moments on uranium ran from 4% too small to 7% too large. In our tests against measurement, r²SCAN bound U₂N₃ too strongly, by 0.12 to 0.15 eV per atom, though it had UN's formation energy right.", "DFT can miss strong correlation in the 5f bands of uranium, so the real states at the Fermi level may be quite different.", "r²SCAN can give a metal moments that are too large, or that the real one lacks, and can choose the wrong order."], "caution": "The crystal's structure or ground state is in some doubt; see the notes after the results.", "values": {"plasma_frequency_eV": 2.74, "rms_fermi_velocity_1e5_m_per_s": 2.38, "resistivity_times_mean_free_path_1e-16_ohm_m2": 16.8, "lowest_plasma_frequency_eV": 2.19, "highest_plasma_frequency_eV": 2.98, "resistivity_times_mean_free_path_along_best_axis_1e-16_ohm_m2": 14.6, "resistivity_times_mean_free_path_along_worst_axis_1e-16_ohm_m2": 24.1, "spin_polarisation_of_current_percent": 10}, "structure": {"origin_choice": 2, "cell": {"a": 3.834, "c": 8.519}, "sites": [["U", "2c", 0.25, 0.25, 0.3627], ["Fe", "2a", 0.75, 0.25, 0], ["Ge", "2c", 0.25, 0.25, 0.8204], ["N", "2b", 0.75, 0.25, 0.5]], "relaxed_in": "r²SCAN", "starting_structure": "a calculated one from the Alexandria database"}, "ground_state": {"method": "r²SCAN", "program": "dft", "energy_above_hull_meV_per_atom": 14, "magnetic_order": "ferromagnetic"}, "notes_on_the_results": {"notes": ["The plasma frequency is 2.98 eV in the ab plane and 2.19 along c, with a root mean square of 2.74.", "The resistivity times λ is 14.6 × 10⁻¹⁶ Ω m² in the ab plane and 24.1 along c, with a harmonic mean of 16.8.", "The mean plasma frequency is 2.03 eV for the majority spin and 1.84 eV for the minority spin, which add in squares. In these sums the two spins have 0.47 and 0.32 states per eV and atom, with root-mean-square velocities of 2.28 and 2.53 × 10⁵ m/s. With one relaxation time, the current's spin polarisation is 10%, in favour of the majority spin.", "The remaining notes are on the crystal's structure and ground state.", "The ground state's moments on uranium are the spins alone, without the orbital moments that spin–orbit coupling brings. The real moments on uranium, and their order, may be quite different, and in many such metals they vanish."]}, "run_times": {"this_property": ["r²SCAN single point with band energies, 3 runs (8 atoms, 648 k-points, spin-polarised): from 18 s (bands at 72 k-points) to 21 s (bands at 165 k-points) on 16 vCPUs (Intel Xeon), summing to 59 s.", "BoltzTraP2, band interpolation and Boltzmann transport, 2 runs (8 atoms, 12 bands): 4 s (72 irreducible k-points) and 5 s (165 irreducible k-points) on 4 vCPUs (Intel Xeon).", "Together these used 16 vCPU-minutes."]}}